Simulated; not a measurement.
{"formula": "Cu2SF", "space_group": "Imma", "property": "relaxed structure and formation energy", "method": {"name": "r²SCAN", "program": "dft", "known_error": "On compounds other than oxides and halides in our tests, it missed measured formation enthalpies by 0.06 eV per atom and volumes by 1.6% on average. Its competing phases and elements may have used any of our builds. Put on one zero, their energies agreed within 0.13 meV per atom in nine of ten, but about one magnetic run in fifty ended in another state."}, "notes": ["The hull is built from a list of measured and predicted phases of these elements, in the same method. Most of those were relaxed by a learned potential and then loosely by DFT, which in a few left the potential's cell as it was.", "In our tests the cohesive energies of 22 transition metals missed by 0.4 eV per atom on average, and a compound carries its elements' errors in proportion.", "The states at the Fermi level are averaged over about 0.1 eV.", "A label such as Cu1 counts that element's sites, in the structure's order.", "The formation energy is relative to fcc Cu, orthorhombic S₈ and F₂ molecules.", "Our list of phases has no other structure of this formula, so none was compared."], "structure": {"cell": {"a": 3.981, "b": 4.771, "c": 11.691}, "sites": [["Cu", "4e", 0, 0.25, 0.1004], ["Cu", "4e", 0, 0.25, 0.6902], ["S", "4e", 0, 0.25, 0.8926], ["F", "4e", 0, 0.25, 0.354]], "relaxed_in": "r²SCAN", "before_relaxation": {"source": "a calculated one from the Alexandria database", "space_group": "Imma", "cell": {"a": 4.032, "b": 4.76, "c": 11.975}, "sites": [["Cu", "4e", 0, 0.25, 0.0947], ["Cu", "4e", 0, 0.25, 0.6906], ["S", "4e", 0, 0.25, 0.8897], ["F", "4e", 0, 0.25, 0.3639]]}}, "values": {"formation_energy_eV_per_atom": -0.773, "energy_above_hull_meV_per_atom": 81, "cohesive_energy_eV_per_atom": 3.68, "band_gap_eV": 0.0, "states_at_fermi_level_per_eV_per_atom": 0.45, "unenhanced_sommerfeld_coefficient_mJ_per_K2_per_mol_of_atoms": 1.06, "density_g_per_cm3": 5.33, "volume_Å3_per_atom": 13.88, "magnetic_order": "none", "dimensions_of_bonding": 3, "is_polar": false, "nearest_neighbours_Å": {"Cu–F": 2.06, "Cu–S": 2.21}, "neighbours": {"Cu1": "2 F at 2.06 Å (150° apart) and 3 S (2 at 2.39 and 1 at 2.43 Å)", "Cu2": "3 S (2 at 2.21 and 1 at 2.37 Å), 2 Cu at 2.43 Å and 2 F at 2.44 Å", "S": "6 Cu at 2.21 to 2.43 Å", "F": "4 Cu (2 at 2.06 and 2 at 2.44 Å, the nearest two 150° apart)"}, "lowest_mixture_of_other_formulas": [{"formula": "Cu3S2", "space_group": "P-42_1m", "share_of_atoms": 0.625, "formation_energy_eV_per_atom": -0.267, "structure_is_by_analogy": true}, {"formula": "CuF2", "space_group": "P2_1/c", "share_of_atoms": 0.375, "formation_energy_eV_per_atom": -1.833, "structure_is_from": "the Materials Project"}], "energy_above_that_mixture_meV_per_atom": 81}, "notes_on_the_results": {"notes": ["DFT reaches this structure both by itself and after a learned potential has taken the relaxation's first steps. No distortion of lower symmetry was looked for, except any that an order of spins or orbitals brings, so the crystal may be unstable against one.", "Through its 3 S and 2 F, each Cu shares edges with 6 Cu, and corners with 9 Cu (Cu–S/F–Cu 92 to 180°).", "No lower state came from starting with parallel or opposed spins."]}, "run_times": {"relaxation_and_ground_state": ["The learned potential PET-MAD, first guess at the structure, which DFT may not use (8 atoms): 13 s on 4 vCPUs (AMD EPYC).", "r²SCAN single point, 10 runs (8 atoms): from 9 s (400 k-points, light settings) to 24 s (384 k-points, spin-polarised, light settings) on 4 vCPUs (AMD EPYC), summing to 2.4 min.", "r²SCAN single point, 5 runs (16 atoms, spin-polarised, light settings): from 15 s (192 k-points) to 28 s (200 k-points) on 16 vCPUs (AMD EPYC), summing to 1.7 min.", "r²SCAN relaxation, 4 runs (8 atoms): from 12 s (320 k-points, 9 steps) to 19 s (432 k-points, 14 steps) on 16 vCPUs (AMD EPYC), summing to 59 s.", "r²SCAN relaxation (8 atoms, 144 k-points, 5 steps): 12 s on 4 vCPUs (AMD EPYC).", "r²SCAN single point with band energies (8 atoms, 384 k-points, bands at 306 k-points): 10 s on 16 vCPUs (AMD EPYC).", "Together these used 57 vCPU-minutes."]}}